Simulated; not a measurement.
{"formula": "AgCuSc2O4", "space_group": "P-6m2", "property": "effective masses", "method": {"name": "r²SCAN without spin–orbit coupling or phonons, as the bare bands' conductivity masses, averaged over each edge's carriers at 300 K", "program": "The DFT code and BoltzTraP2 26.3.1", "known_error": "We have no test on bands as narrow as its holes', whose masses depend strongly on the functional, and whose real carriers often hop as small polarons, while in our tests the electrons' masses of 12 semiconductors were 8% off HSE06's."}, "notes": ["A carrier's mass is the harmonic mean over directions.", "The distance to the next band is the least at one k-point, among the states within 0.1 eV of the edge.", "Values are capped at 50 mₑ. A heavier mass is only rough, and the interpolation's noise can make it far too light.", "The remaining notes are on the crystal's structure and ground state.", "r²SCAN binds monovalent Cu in oxides too weakly against divalent Cu and the metal, by about 0.1 eV for each Cu atom in our test against measurement. So it makes Cu₂O unstable against CuO and Cu, though the real one is stable.", "r²SCAN puts Cu's and Ag's filled d levels too high, so such a compound's gap is typically 0.8 to 1.5 eV too narrow, and can close."], "structure": {"cell": {"a": 3.21, "c": 11.877}, "sites": [["Ag", "1a", 0, 0, 0], ["Cu", "1d", "1/3", "2/3", 0.5], ["Sc", "2i", "2/3", "1/3", 0.2608], ["O", "2g", 0, 0, 0.1748], ["O", "2h", "1/3", "2/3", 0.3467]], "relaxed_in": "r²SCAN", "starting_structure": "a calculated one from the Open Quantum Materials Database"}, "values": {"electron_mass_mₑ": 1.0, "electron_masses_by_direction_mₑ": {"in the ab plane": 2.1, "along c": 0.51}, "electron_density_of_states_mass_mₑ": 1.2, "effective_density_of_conduction_states_at_300_K_per_cm3": 3.3e+19, "conduction_bottom_at": "Γ", "distance_to_the_next_conduction_band_eV": 1.38, "hole_mass_mₑ": 3.8, "hole_masses_by_direction_mₑ": {"in the ab plane": 2.5, "along c": "over 50"}, "hole_density_of_states_mass_mₑ": 9.6, "effective_density_of_valence_states_at_300_K_per_cm3": 7.5e+20, "valence_top_at": "H", "distance_to_the_next_valence_band_eV": 0.55}, "ground_state": {"method": "r²SCAN", "program": "dft", "energy_above_hull_meV_per_atom": 59, "magnetic_order": "none"}, "notes_on_the_results": {"notes": ["Holes, whose edge lies at H: 2.53 mₑ in the ab plane and 290 along c, with a harmonic mean of 3.78. Their density-of-states mass, with all bands and valleys, is 9.63 mₑ. At the edge's own wavevector, the next band lies 0.67 eV lower. Among the states within 0.1 eV of the edge, that vertical distance falls to about 0.55 eV."]}, "run_times": {"this_property": ["r²SCAN single point with band energies, 3 runs (8 atoms, 98 k-points): from 13 s (bands at 63 k-points) to 26 s (bands at 205 k-points) on 4 vCPUs (AMD EPYC), summing to 63 s.", "r²SCAN single point with band energies, 2 runs (8 atoms, 98 k-points, bands at 320 k-points): 10 to 11 s each on 16 vCPUs (AMD EPYC).", "BoltzTraP2, band interpolation and Boltzmann transport (8 atoms, 2 bands, 417 irreducible k-points): 6 s on 4 vCPUs (Intel Xeon).", "Together these used 10 vCPU-minutes."]}}